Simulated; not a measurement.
{"formula": "ZrV6Ge6", "space_group": "P6/mmm", "property": "orbital make-up of the electronic states", "method": {"name": "r²SCAN, with Löwdin's projections of the states", "program": "our DFT code", "known_error": "In our tests on 61 crystals, our DFT code and VASP agreed within 0.05 eV on a centre and 1 point on a share nine times in ten, but another choice of orbitals often changes a share by 10 to 60% of itself, and typically moves a centre by 0.1 eV, or by 0.3 for an early metal's d and 0.7 for a metal's p."}, "notes": ["Our DFT code projects the states on free atoms' orbitals, made orthogonal by Löwdin's method, and our own script averages over energy, so counts and shares are approximate.", "A shell's centre is the mean energy of the middle 80% of its filled states, over all its element's atoms, and its marks are the means around their 10% and 90% points. Its count includes its share of the bonds, so a formally empty shell has one too.", "Energies are from the Fermi level, and states are counted down to −17 eV. A shell may have gaps between its marks, so its centre is a mean and needn't be a level. Weight in a distant band can pull a mark far out, and the centre too.", "Densities of states are of both spins, and are converged to about 5%, except beside narrow peaks and in dips. Those at the Fermi level are averaged over about 0.1 eV, so beside a steep edge they take in its tail.", "The rest of the states lies in shells that aren't named, such as most elements' outer s, or in no orbital, as between the atoms. Most metals' empty p shells aren't projected on, so their neighbours' counts and shares take in part of that weight."], "values": {"filled_shells": {"Zr 4d": {"electrons_per_atom": 3.1, "centre_eV": -2.45, "lower_mark_eV": -7.0, "upper_mark_eV": -0.9}, "V 3d": {"electrons_per_atom": 4.0, "centre_eV": -1.96, "lower_mark_eV": -4.8, "upper_mark_eV": -0.7}, "Ge 4s": {"electrons_per_atom": 1.4, "centre_eV": -9.08, "lower_mark_eV": -11.2, "upper_mark_eV": -5.0}, "Ge 4p": {"electrons_per_atom": 2.9, "centre_eV": -3.46, "lower_mark_eV": -7.0, "upper_mark_eV": -1.4}}, "states_at_the_fermi_level_per_eV_per_atom": 0.41, "mean_states_per_eV_per_atom_in_ranges_from_the_fermi_level": {"−1.5 to 0 eV": 0.67, "−0.3 to 0 eV": 0.23, "0 to 0.3 eV": 0.6, "0 to 1.5 eV": 0.82}, "shares_at_the_fermi_level_percent": {"V 3d": 83, "Ge 4p": 9, "Zr 4d": 4, "Ge 4s": 1, "the rest": 4}, "states_at_the_fermi_level_per_eV_per_atom_of_its_element": {"Zr 4d": 0.2, "V 3d": 0.73, "Ge 4s": 0.006, "Ge 4p": 0.078}}, "structure": {"cell": {"a": 5.16, "c": 8.406}, "sites": [["Zr", "1a", 0, 0, 0], ["V", "6i", 0.5, 0, 0.2494], ["Ge", "2c", "1/3", "2/3", 0], ["Ge", "2d", "1/3", "2/3", 0.5], ["Ge", "2e", 0, 0, 0.3382]], "relaxed_in": "r²SCAN", "starting_structure": "a calculated one from the Open Quantum Materials Database"}, "ground_state": {"method": "r²SCAN", "program": "our DFT code", "energy_above_hull_meV_per_atom": 0, "magnetic_order": "none"}, "notes_on_the_results": {"notes": ["Within 1.5 eV of the Fermi level the density of states, per eV and atom and averaged over about 0.1 eV, is highest (1.39) at the upper end of that range. Within 1.5 eV of the Fermi level it is lowest (0.20) at −0.25 eV."]}, "run_times": {"this_property": ["Our DFT code, r²SCAN single point with density of states (13 atoms, 320 k-points, 1,800-point k-mesh for the density of states): 14 s on 16 vCPUs (AMD EPYC)."]}}